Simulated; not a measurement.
{"material": "amorphous C₄₅H₂₉Si₂₆ at 1.862 g/cm³", "family": "covalent amorphous films", "design": {"base": "C", "second": "H", "second_percent": 29, "third": "Si", "third_percent": 26, "fourth": null, "fourth_percent": 0, "packing": 77}, "nominal_atomic_percent": {"C": 45.0, "H": 29.0, "Si": 26.0}, "method": "One cell of this glass, which learned potentials quenched from the melt and DFT then relaxed. One cell's values scatter about the glass's. Springs hindered gas molecules from forming while it was hot, and where there is Si they also hinder any O from bonding to C or H. The density is an input. So fast a quench leaves far more dangling bonds than a real film has, and the composition may really crystallise or unmix. VASP then calculated the cells in r²SCAN+rVV10 at one k-point, without spin. A cell counts as relaxed if no force is over 0.15 eV/Å. A learned potential proposes how the ions follow a strain or a field, and directions in which it slides are pinned. That can leave one cell's modulus a fifth too high. The moduli are Voigt's averages, an upper bound. Neighbours are counted within 0.4 Å of the sum of their covalent radii but not across four-membered rings, and their means are over the atoms other than hydrogen. The mean bond length averages each kind of bond's median, and leaves out bonds to hydrogen. The formation energy is from the elements' crystals and molecules, whose runs had their own cutoff and k-meshes, with no correction. The electrons' responses are plain r²SCAN's. The spectrum is of independent electrons on a finer mesh, with the empty bands raised by HSE06's shift. The index is at 633 nm, from ε∞ in a finite field, with that spectrum's dispersion. A defect's absorption can pull a cell's index below √ε∞.", "check_against_measurements": {"summary": "Against measurements on deposited films, at their measured densities, this method's mean error, and its root-mean-square error in a change, were: Young's modulus 15% high and 31% (9 cases, and 4 with no value); index 31% high and 76% (10 cases, and 7 with no value); dielectric constant κ 4% low and 23% (13 cases, and 1 with no value). Over amorphous materials of all sorts, they were 1% high and 2% for 50 bond lengths, and 1% high and 13% for 53 coordination numbers. The index did no better than predicting no change. No formation energy or thermal conductivity was compared.", "properties": {"Young's modulus": {"bar": "missed, with an error in a change of 31%, against a bar of 22% and 143% for predicting no change", "least_change_taken_as_resolved": "37%"}, "dielectric constant κ": {"bar": "missed, with an error in a change of 23%, against a bar of 15% and 40% for predicting no change", "least_change_taken_as_resolved": "27%"}, "mean bond length": {"bar": "missed, with an error in a change of 2.7% among films, against a bar of 2% and 22% for predicting no change", "least_change_taken_as_resolved": "4%"}, "mean coordination number": {"bar": "missed, with an error in a change of 13% (15% among films), against a bar of 10% and 69% for predicting no change", "least_change_taken_as_resolved": "17%"}}, "failed": {"refractive index": "an error in a change of 76%, against a bar of 3.5% and 18% for predicting no change"}}, "atoms_in_the_cell": {"C": 56, "H": 36, "Si": 32}, "density_g_per_cm3": 1.862, "youngs_modulus_gpa": 107.906, "mean_coordination": 3.795, "mean_bond_length_angstrom": 1.838, "formation_energy_ev_per_atom": 0.135, "pressure_gpa": -2.541, "static_dielectric_constant": 6.579, "refractive_index": 2.191, "bulk_modulus_gpa": 64.792, "shear_modulus_gpa": 44.136, "electronic_dielectric_constant": 5.046, "hse06_gap_between_levels_at_gamma_ev": 0.691, "failures": [], "structure_from_the_learned_potential": {"cubic_cell_side_angstrom": 11.276, "positions_angstrom": {"C": [[4.02, 6.296, 4.658], [5.349, 9.62, 2.525], [10.735, 8.812, 0.156], [10.805, 8.2, 10.113], [7.514, 7.424, 0.879], [7.954, 0.539, 10.769], [7.076, 8.155, 6.301], [6.45, 9.096, 3.391], [4.757, 6.35, 1.749], [6.218, 3.262, 9.974], [1.229, 6.3, 9.338], [3.399, 9.377, 5.033], [7.1, 6.402, 11.271], [4.899, 8.608, 7.966], [5.451, 8.998, 11.048], [3.114, 0.117, 7.193], [5.294, 3.74, 11.184], [7.7, 10.612, 0.479], [2.771, 6.493, 6.786], [10.822, 10.236, 0.347], [0.813, 9.192, 7.69], [1.801, 6.967, 1.192], [2.273, 10.585, 10.073], [0.99, 1.747, 0.442], [6.629, 5.808, 7.981], [1.039, 3.082, 10.841], [0.429, 0.9, 8.865], [3.254, 2.061, 9.46], [4.935, 3.022, 7.085], [6.322, 10.947, 7.529], [2.148, 4.116, 0.024], [2.374, 1.388, 1.063], [3.933, 5.094, 9.101], [5.839, 0.604, 8.411], [1.399, 3.738, 7.71], [2.353, 0.245, 2.073], [8.035, 6.698, 4.342], [3.004, 5.741, 3.988], [10.428, 5.843, 0.502], [8.9, 4.203, 6.323], [2.454, 10.155, 2.021], [5.116, 0.836, 0.196], [9.299, 6.282, 8.724], [3.154, 2.606, 1.778], [9.344, 8.976, 2.768], [4.074, 6.285, 10.175], [4.135, 6.218, 6.133], [10.633, 8.826, 7.33], [10.721, 8.294, 2.96], [2.455, 3.992, 1.527], [6.138, 2.508, 2.708], [7.831, 8.545, 9.265], [5.8, 10.786, 6.136], [8.284, 7.293, 5.813], [11.03, 7.923, 4.36], [2.54, 9.054, 10.274]], "H": [[4.201, 3.465, 6.41], [0.21, 9.061, 2.705], [5.49, 0.425, 5.63], [8.944, 3.403, 7.064], [2.723, 0.443, 6.221], [2.814, 7.471, 7.264], [7.247, 3.617, 10.138], [7.183, 2.529, 2.396], [4.822, 6.8, 4.136], [3.135, 2.426, 2.858], [1.448, 8.889, 6.858], [1.988, 6.59, 6.036], [0.825, 7.87, 4.548], [8.482, 1.338, 0.025], [8.187, 3.916, 5.55], [1.486, 3.921, 2.053], [10.918, 4.935, 0.85], [8.624, 0.242, 9.954], [4.401, 5.172, 6.303], [2.481, 0.665, 3.077], [8.88, 6.046, 4.107], [2.227, 5.237, 4.555], [7.145, 6.057, 4.391], [2.332, 9.155, 5.117], [0.037, 3.509, 10.897], [0.25, 1.877, 1.241], [5.777, 2.694, 6.47], [6.0, 1.643, 3.359], [5.439, 6.083, 2.557], [5.941, 3.41, 3.293], [9.198, 9.628, 3.645], [9.356, 5.739, 0.66], [1.82, 3.27, 6.815], [10.748, 1.015, 8.355], [0.369, 4.012, 7.467], [9.881, 4.29, 5.855]], "Si": [[11.211, 7.346, 1.348], [5.798, 10.538, 0.877], [8.4, 5.805, 7.141], [1.189, 8.195, 9.28], [3.699, 9.733, 3.356], [4.148, 9.897, 6.621], [2.569, 8.682, 0.859], [0.549, 0.165, 10.659], [3.347, 0.732, 10.798], [7.317, 8.902, 10.979], [9.609, 8.255, 8.733], [7.589, 6.594, 9.457], [1.432, 2.469, 9.098], [4.749, 8.2, 1.331], [9.294, 10.031, 1.239], [3.655, 3.67, 10.285], [10.712, 6.302, 9.937], [6.49, 9.397, 5.107], [2.304, 5.338, 8.154], [10.034, 8.128, 5.812], [2.995, 5.763, 2.174], [4.99, 2.452, 1.23], [5.526, 4.299, 8.411], [5.406, 5.617, 0.189], [5.567, 7.105, 7.031], [6.339, 1.282, 10.059], [6.761, 9.163, 7.943], [1.641, 10.88, 8.287], [2.223, 5.989, 10.869], [4.272, 8.298, 9.753], [4.236, 1.474, 7.979], [7.756, 7.916, 2.813]]}}, "structure_relaxed_by_dft": {"cubic_cell_side_angstrom": 11.276, "positions_angstrom": {"C": [[4.013, 6.302, 4.648], [5.337, 9.636, 2.547], [10.799, 8.8, 0.154], [10.838, 8.204, 10.124], [7.524, 7.397, 0.871], [7.959, 0.548, 10.801], [7.095, 8.179, 6.308], [6.458, 9.098, 3.389], [4.742, 6.361, 1.75], [6.234, 3.273, 9.976], [1.243, 6.289, 9.317], [3.366, 9.368, 5.053], [7.077, 6.415, 11.255], [4.916, 8.638, 7.979], [5.454, 9.006, 11.072], [3.112, 0.127, 7.196], [5.289, 3.736, 11.187], [7.702, 10.624, 0.525], [2.791, 6.532, 6.798], [10.765, 10.207, 0.321], [0.826, 9.198, 7.686], [1.788, 6.962, 1.176], [2.264, 10.589, 10.067], [0.977, 1.741, 0.437], [6.634, 5.845, 7.963], [1.027, 3.082, 10.831], [0.41, 0.902, 8.846], [3.251, 2.06, 9.452], [4.927, 3.046, 7.062], [6.334, 10.977, 7.533], [2.137, 4.11, 0.019], [2.362, 1.389, 1.058], [3.94, 5.088, 9.087], [5.838, 0.626, 8.419], [1.426, 3.73, 7.683], [2.379, 0.235, 2.06], [8.016, 6.67, 4.361], [2.973, 5.764, 3.994], [10.426, 5.81, 0.474], [8.891, 4.205, 6.351], [2.424, 10.134, 2.022], [5.1, 0.846, 0.197], [9.3, 6.308, 8.741], [3.132, 2.618, 1.782], [9.36, 8.885, 2.772], [4.079, 6.283, 10.176], [4.147, 6.26, 6.124], [10.629, 8.819, 7.343], [10.737, 8.205, 2.961], [2.439, 3.996, 1.526], [6.135, 2.458, 2.713], [7.847, 8.585, 9.282], [5.778, 10.803, 6.127], [8.312, 7.307, 5.81], [11.067, 7.856, 4.38], [2.551, 9.051, 10.257]], "H": [[4.202, 3.504, 6.379], [0.212, 8.991, 2.702], [5.475, 0.443, 5.61], [8.95, 3.415, 7.107], [2.737, 0.432, 6.205], [2.865, 7.482, 7.341], [7.265, 3.632, 10.156], [7.186, 2.459, 2.402], [4.825, 6.772, 4.105], [3.108, 2.424, 2.866], [1.465, 8.887, 6.854], [2.001, 6.693, 6.059], [0.867, 7.87, 4.568], [8.496, 1.351, 0.053], [8.166, 3.899, 5.589], [1.461, 3.952, 2.053], [10.95, 4.913, 0.812], [8.616, 0.235, 9.976], [4.435, 5.221, 6.317], [2.561, 0.646, 3.066], [8.845, 5.994, 4.115], [2.152, 5.324, 4.563], [7.113, 6.04, 4.445], [2.288, 9.183, 5.133], [0.018, 3.508, 10.88], [0.217, 1.856, 1.226], [5.765, 2.702, 6.44], [5.973, 1.578, 3.348], [5.445, 6.102, 2.55], [5.962, 3.352, 3.326], [9.219, 9.549, 3.651], [9.356, 5.668, 0.631], [1.859, 3.243, 6.796], [10.747, 1.046, 8.306], [0.398, 4.009, 7.418], [9.87, 4.291, 5.865]], "Si": [[11.192, 7.286, 1.372], [5.775, 10.551, 0.898], [8.403, 5.825, 7.14], [1.212, 8.182, 9.249], [3.673, 9.722, 3.379], [4.152, 9.908, 6.624], [2.548, 8.677, 0.838], [0.534, 0.162, 10.611], [3.338, 0.741, 10.789], [7.306, 8.907, 10.989], [9.62, 8.275, 8.742], [7.582, 6.645, 9.429], [1.431, 2.467, 9.083], [4.736, 8.215, 1.35], [9.275, 10.066, 1.339], [3.653, 3.666, 10.276], [10.733, 6.298, 9.93], [6.545, 9.447, 5.096], [2.324, 5.332, 8.13], [10.067, 8.129, 5.794], [2.981, 5.765, 2.179], [4.98, 2.454, 1.238], [5.54, 4.32, 8.398], [5.375, 5.606, 0.188], [5.586, 7.148, 7.015], [6.335, 1.287, 10.085], [6.782, 9.196, 7.942], [1.632, 10.882, 8.262], [2.226, 5.979, 10.856], [4.279, 8.303, 9.748], [4.235, 1.5, 7.96], [7.744, 7.876, 2.84]]}}, "run_times": ["melt and quenches on learned NEPs in LAMMPS, and an anneal on PET-MAD-S 1.6, 6 runs (123 to 125 atoms): 5,979 to 8,429 s each on 4 vCPUs (AMD EPYC).", "r²SCAN+rVV10 relaxation in VASP, 6 runs (123 to 125 atoms): 333 to 1,004 s each on 16 vCPUs (AMD EPYC, Intel Xeon).", "r²SCAN response to a field in VASP, 3 runs (124 to 125 atoms): 605 to 2,212 s each on 16 vCPUs (AMD EPYC, Intel Xeon).", "r²SCAN response to a field in VASP (again, by damped steps, as the Born charges had missed their sum rule), 3 runs (124 to 125 atoms): 5,018 to 11,010 s each on 16 vCPUs (AMD EPYC).", "r²SCAN+rVV10 force constants in VASP, 3 runs (124 to 125 atoms): 824 to 1,303 s each on 16 vCPUs (AMD EPYC).", "r²SCAN+rVV10 elastic constants in VASP, 3 runs (124 to 125 atoms): 1,211 to 2,147 s each on 16 vCPUs (AMD EPYC, Intel Xeon).", "HSE06 levels in VASP, 4 runs (124 to 125 atoms): 114 to 627 s each on 16 vCPUs (AMD EPYC, Intel Xeon).", "r²SCAN optical spectrum in VASP, 4 runs (124 to 125 atoms): 486 to 907 s each on 16 vCPUs (AMD EPYC, Intel Xeon).", "r²SCAN response to a field in VASP, with no result: 58 s on 16 vCPUs (Intel Xeon).", "r²SCAN+rVV10 elastic constants in VASP, with no result, 3 runs: 320 to 1,501 s each on 16 vCPUs (AMD EPYC, Intel Xeon)."]}